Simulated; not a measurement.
{"formula": "Zr5AgSn3", "space_group": "P6_3/mcm", "property": "shifts of the vibrations at Γ with pressure", "method": {"name": "harmonic modes at Γ, from force constants by perturbation theory in r²SCAN, in cells with 2% less and more volume, with the shape and atoms relaxed", "program": "The DFT code, with our own scripts for the modes and their slopes", "known_error": "In our only test on a metal, Sb, the slope was nearly twice the measured one, while in 14 insulators without moments, half of 62 measured slopes, all under 10 cm⁻¹ per GPa, were met within 0.4."}, "notes": ["A Grüneisen parameter is −d ln ν/d ln V, and a slope is that times the frequency over the bulk modulus, both at zero pressure and 0 K.", "Under 50 cm⁻¹ neither a Grüneisen parameter nor a slope counts as a value, since a small error in the forces can change them much.", "In our tests, two codes' Grüneisen parameters differed by up to 0.15 for lines above 170 cm⁻¹, and mostly by up to 0.4 for those from 90 to 150, and none under 90 was compared. For a line near 90 cm⁻¹ that pressure softens fast, they were −5.9 and −4.4.", "In our tests on 20 non-magnetic metals in r²SCAN, 1.5 times the k-points along each axis changed the highest line's Grüneisen parameter by 3% or less in 18, and by 10 and 14% in the other two.", "The k-points can move a metal's low modes far: in our tests a denser mesh raised one by half in one metal, and made a large imaginary one real in another.", "The values leave out spin–orbit coupling."], "caution": "Some of these results are doubtful; see the notes after them.", "structure": {"cell": {"a": 8.735, "c": 5.925}, "sites": [["Zr", "4d", "1/3", "2/3", 0], ["Zr", "6g", 0.2843, 0, 0.25], ["Ag", "2b", 0, 0, 0], ["Sn", "6g", 0.6235, 0, 0.25]], "relaxed_in": "r²SCAN", "starting_structure": "a calculated one from the Materials Cloud three-dimensional crystals database, as copied in the data set Massive Atomic Diversity"}, "values": {"highest_mode_slope_cm-1_per_GPa": 3.3, "highest_mode_gruneisen_parameter": 1.59, "least_gruneisen_parameter_of_modes_from_50_cm-1": 0.3, "modes": [{"frequency_cm-1": 47, "symmetry": "E2u", "allowed_in": "neither Raman nor infrared", "gruneisen_parameter": null, "slope_cm-1_per_GPa": null, "kinetic_energy_and_motion": "Zr 39%, Ag 35%, Sn 27%"}, {"frequency_cm-1": 63, "symmetry": "E1g", "allowed_in": "Raman", "gruneisen_parameter": 0.3, "slope_cm-1_per_GPa": 0.2, "kinetic_energy_and_motion": "Sn 54%, Zr 46%"}, {"frequency_cm-1": 71, "symmetry": "E1u", "allowed_in": "infrared", "gruneisen_parameter": 1.7, "slope_cm-1_per_GPa": 1.1, "kinetic_energy_and_motion": "Ag 64%, Zr 28%"}, {"frequency_cm-1": 72, "symmetry": "B1u", "allowed_in": "neither Raman nor infrared", "gruneisen_parameter": 2.1, "slope_cm-1_per_GPa": 1.3, "kinetic_energy_and_motion": "Zr 37%, Ag 34%, Sn 29%"}, {"frequency_cm-1": 76, "symmetry": "A2u", "allowed_in": "infrared", "gruneisen_parameter": 1.7, "slope_cm-1_per_GPa": 1.1, "kinetic_energy_and_motion": "Ag 86%"}, {"frequency_cm-1": 82, "symmetry": "B2g", "allowed_in": "neither Raman nor infrared", "gruneisen_parameter": 0.9, "slope_cm-1_per_GPa": 0.7, "kinetic_energy_and_motion": "Zr 54%, Sn 46%"}, {"frequency_cm-1": 86, "symmetry": "E2g", "allowed_in": "Raman", "gruneisen_parameter": 1.6, "slope_cm-1_per_GPa": 1.2, "kinetic_energy_and_motion": "Sn 53%, Zr 47%"}, {"frequency_cm-1": 91, "symmetry": "A1g", "allowed_in": "Raman", "gruneisen_parameter": 1.2, "slope_cm-1_per_GPa": 1.0, "kinetic_energy_and_motion": "Sn 55%, Zr 45%"}, {"frequency_cm-1": 102, "symmetry": "A2g", "allowed_in": "neither Raman nor infrared", "gruneisen_parameter": 1.5, "slope_cm-1_per_GPa": 1.3, "kinetic_energy_and_motion": "Sn 64%, Zr 36%"}, {"frequency_cm-1": 105, "symmetry": "B2u", "allowed_in": "neither Raman nor infrared", "gruneisen_parameter": 1.3, "slope_cm-1_per_GPa": 1.2, "kinetic_energy_and_motion": "Sn 56%, Zr 44%"}, {"frequency_cm-1": 105, "symmetry": "E2u", "allowed_in": "neither Raman nor infrared", "gruneisen_parameter": 1.8, "slope_cm-1_per_GPa": 1.7, "kinetic_energy_and_motion": "Ag 57%, Sn 38%"}, {"frequency_cm-1": 117, "symmetry": "E2g", "allowed_in": "Raman", "gruneisen_parameter": 1.7, "slope_cm-1_per_GPa": 1.8, "kinetic_energy_and_motion": "Zr 53%, Sn 47%"}, {"frequency_cm-1": 121, "symmetry": "E1u", "allowed_in": "infrared", "gruneisen_parameter": 1.9, "slope_cm-1_per_GPa": 2.0, "kinetic_energy_and_motion": "Sn 55%, Zr 44%"}, {"frequency_cm-1": 129, "symmetry": "B1u", "allowed_in": "neither Raman nor infrared", "gruneisen_parameter": 2.1, "slope_cm-1_per_GPa": 2.4, "kinetic_energy_and_motion": "Ag 54%, Sn 44%"}, {"frequency_cm-1": 132, "symmetry": "B1g", "allowed_in": "neither Raman nor infrared", "gruneisen_parameter": 1.5, "slope_cm-1_per_GPa": 1.8, "kinetic_energy_and_motion": "Zr 100%"}, {"frequency_cm-1": 142, "symmetry": "A2u", "allowed_in": "infrared", "gruneisen_parameter": 1.7, "slope_cm-1_per_GPa": 2.1, "kinetic_energy_and_motion": "Zr 74%, Sn 25%"}, {"frequency_cm-1": 153, "symmetry": "E1g", "allowed_in": "Raman", "gruneisen_parameter": 1.6, "slope_cm-1_per_GPa": 2.1, "kinetic_energy_and_motion": "Zr 92%"}, {"frequency_cm-1": 159, "symmetry": "E2g", "allowed_in": "Raman", "gruneisen_parameter": 1.5, "slope_cm-1_per_GPa": 2.1, "kinetic_energy_and_motion": "Zr 85%"}, {"frequency_cm-1": 160, "symmetry": "E2u", "allowed_in": "neither Raman nor infrared", "gruneisen_parameter": 1.6, "slope_cm-1_per_GPa": 2.3, "kinetic_energy_and_motion": "Zr 99%"}, {"frequency_cm-1": 169, "symmetry": "B2g", "allowed_in": "neither Raman nor infrared", "gruneisen_parameter": 2.4, "slope_cm-1_per_GPa": 3.5, "kinetic_energy_and_motion": "Sn 54%, Zr 46%"}, {"frequency_cm-1": 170, "symmetry": "E1u", "allowed_in": "infrared", "gruneisen_parameter": 2.05, "slope_cm-1_per_GPa": 3.0, "kinetic_energy_and_motion": "Zr 60%, Sn 27%"}, {"frequency_cm-1": 172, "symmetry": "A2u", "allowed_in": "infrared", "gruneisen_parameter": 2.03, "slope_cm-1_per_GPa": 3.0, "kinetic_energy_and_motion": "Zr 69%, Sn 30%"}, {"frequency_cm-1": 172, "symmetry": "E2g", "allowed_in": "Raman", "gruneisen_parameter": 1.97, "slope_cm-1_per_GPa": 3.0, "kinetic_energy_and_motion": "Zr 56%, Sn 44%"}, {"frequency_cm-1": 173, "symmetry": "E2u", "allowed_in": "neither Raman nor infrared", "gruneisen_parameter": 2.31, "slope_cm-1_per_GPa": 3.5, "kinetic_energy_and_motion": "Zr 57%, Sn 35%"}, {"frequency_cm-1": 177, "symmetry": "E1u", "allowed_in": "infrared", "gruneisen_parameter": 1.87, "slope_cm-1_per_GPa": 2.9, "kinetic_energy_and_motion": "Zr 54%, Sn 41%"}, {"frequency_cm-1": 183, "symmetry": "A2g", "allowed_in": "neither Raman nor infrared", "gruneisen_parameter": 1.75, "slope_cm-1_per_GPa": 2.8, "kinetic_energy_and_motion": "Zr 72%, Sn 28%"}, {"frequency_cm-1": 187, "symmetry": "B2u", "allowed_in": "neither Raman nor infrared", "gruneisen_parameter": 2.0, "slope_cm-1_per_GPa": 3.3, "kinetic_energy_and_motion": "Zr 56%, Sn 44%"}, {"frequency_cm-1": 190, "symmetry": "E1g", "allowed_in": "Raman", "gruneisen_parameter": 1.92, "slope_cm-1_per_GPa": 3.2, "kinetic_energy_and_motion": "Zr 61%, Sn 39%"}, {"frequency_cm-1": 193, "symmetry": "E1u", "allowed_in": "infrared", "gruneisen_parameter": 1.79, "slope_cm-1_per_GPa": 3.0, "kinetic_energy_and_motion": "Zr 64%, Sn 30%"}, {"frequency_cm-1": 196, "symmetry": "A1g", "allowed_in": "Raman", "gruneisen_parameter": 1.79, "slope_cm-1_per_GPa": 3.1, "kinetic_energy_and_motion": "Zr 55%, Sn 45%"}, {"frequency_cm-1": 199, "symmetry": "E2g", "allowed_in": "Raman", "gruneisen_parameter": 1.72, "slope_cm-1_per_GPa": 3.0, "kinetic_energy_and_motion": "Zr 59%, Sn 41%"}, {"frequency_cm-1": 206, "symmetry": "B1u", "allowed_in": "neither Raman nor infrared", "gruneisen_parameter": 1.82, "slope_cm-1_per_GPa": 3.3, "kinetic_energy_and_motion": "Zr 63%, Sn 25%"}, {"frequency_cm-1": 234, "symmetry": "B1u", "allowed_in": "neither Raman nor infrared", "gruneisen_parameter": 1.57, "slope_cm-1_per_GPa": 3.2, "kinetic_energy_and_motion": "Zr 98%"}, {"frequency_cm-1": 238, "symmetry": "A2g", "allowed_in": "neither Raman nor infrared", "gruneisen_parameter": 1.59, "slope_cm-1_per_GPa": 3.3, "kinetic_energy_and_motion": "Zr 92%"}], "bulk_modulus_GPa": 115, "percent_change_of_axes_for_1_percent_of_volume": {"a": 0.32, "c": 0.36}}, "ground_state": {"method": "r²SCAN", "program": "dft", "energy_above_hull_meV_per_atom": 13, "magnetic_order": "none"}, "notes_on_the_results": {"notes": ["If it's really a metal, free electrons largely hide the infrared lines.", "A separate calculation of its harmonic spectrum, by frozen waves, found no imaginary mode at its own wavevectors."]}, "run_times": {"this_property": ["r²SCAN relaxation in a fixed cell, 5 runs (18 atoms, 324 k-points): from 11 s (1 step) to 26 s (3 steps) on 16 vCPUs (AMD EPYC), summing to 1.7 min.", "r²SCAN DFPT Γ-point phonons with their ground state, 3 runs (18 atoms, 324 k-points): 37 to 43 min each on 16 vCPUs (AMD EPYC), summing to 2.0 h.", "Together these used 32 vCPU-hours."]}}